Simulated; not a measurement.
{"formula": "YTiO3", "space_group": "Pnma", "property": "the elastic constants, and the bulk, shear and Young's moduli", "method": {"name": "small strains, starting from the crystal as relaxed in rVV10", "program": "VASP 6.6.1", "run_in": "rVV10", "as_run": ["VASP strained the relaxed crystal, in rVV10."], "in_general": "The cell is strained slightly along each independent direction, its atoms are relaxed, and the elastic constants are read from the stresses, in the ground state's own method and magnetic order. The moduli are Hill's means for a dense polycrystal at 0 K. They say how a perfect crystal gives at first, and nothing of when it yields or breaks. Our DFT code, VASP or ABINIT gives the forces and stresses, and our own scripts fit the constants to them. Outside our DFT code they also relax the atoms, and they correct VASP's stress for its cutoff.", "caveats": ["The ground state's runs didn't search the filling of the open d or f shell, so a state of lower energy, perhaps with a gap, may have been missed."]}, "notes": ["VASP strained the relaxed crystal, in rVV10."], "values": {"bulk_modulus_in_GPa": null, "shear_modulus_in_GPa": null, "Young's_modulus_in_GPa": null}, "structure": {"cell": {"a": 5.733, "b": 7.704, "c": 5.355}, "sites": [["Y", "4c", 0.0697, 0.25, 0.4774], ["Ti", "4a", 0, 0, 0], ["O", "4c", 0.4532, 0.25, 0.6217], ["O", "8d", 0.1974, 0.5579, 0.6898]], "relaxed_in": "rVV10", "starting_structure": "a measured one from the Crystallography Open Database"}, "notes_on_the_results": {"notes": ["Stiffness: no result. A strained cell's calculation didn't finish."]}, "run_times": {"this_calculation": ["VASP, rVV10 single point, 2 runs (spin-polarised): 14 min (20 atoms, 200 k-points) and 48 min (40 atoms, 100 k-points) on 32 vCPUs (Intel Xeon).", "The learned potential PET-OMat, finite-difference Hessian to precondition DFT's relaxation, 5 runs (20 atoms): 13 to 14 s each on 4 vCPUs (AMD EPYC), summing to 68 s.", "VASP, rVV10 relaxation in a fixed cell for the elastic constants, unfinished (20 atoms, 880 k-points, spin-polarised): 5.0 h on 32 vCPUs (AMD EPYC).", "Together these used 193 vCPU-hours."]}}